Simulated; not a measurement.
{"formula": "Mg3Ir", "space_group": "Pnma", "property": "relaxed structure and formation energy", "method": {"name": "r²SCAN", "program": "our DFT code", "known_error": "On alloys and other crystals with few anions or none in our tests, it missed measured formation enthalpies by 0.05 eV per atom and volumes by 1.5% on average. Its competing phases and elements may have used any of our builds. Put on one zero, their energies agreed within 0.13 meV per atom in nine of ten, but about one magnetic run in fifty ended in another state."}, "notes": ["DFT took every step of the relaxation. No distortion of lower symmetry was looked for, except any that an order of spins or orbitals brings, so the crystal may be unstable against one.", "The values with spin–orbit coupling rest on a further run, with no atom moved. All the others leave it out. In our tests on six compounds, our DFT code and VASP differed by 0.01 eV per atom on average in the coupling's effect on the formation energy.", "The hull is built from a list of measured and predicted phases of these elements, in the same method. Most of those were relaxed by a learned potential and then loosely by DFT, which in a few left the potential's cell as it was.", "In our tests the cohesive energies of 22 transition metals missed by 0.4 eV per atom on average, and a compound carries its elements' errors in proportion.", "The states at the Fermi level are averaged over about 0.1 eV.", "A label such as Mg1 counts that element's sites, in the structure's order.", "The formation energy is relative to hcp Mg and fcc Ir."], "caution": "Some of these results are doubtful; see the notes after them.", "structure": {"cell": {"a": 7.478, "b": 8.05, "c": 5.021}, "sites": [["Mg", "4c", 0.0221, 0.25, 0.0789], ["Mg", "8d", 0.1702, 0.0668, 0.5919], ["Ir", "4c", 0.367, 0.25, 0.9336]], "relaxed_in": "r²SCAN", "before_relaxation": {"source": "a calculated one from the Alexandria database", "space_group": "Pnma", "cell": {"a": 7.515, "b": 8.114, "c": 5.083}, "sites": [["Mg", "4c", 0.0217, 0.25, 0.0814], ["Mg", "8d", 0.1697, 0.0651, 0.5967], ["Ir", "4c", 0.3677, 0.25, 0.9313]]}}, "values": {"formation_energy_eV_per_atom": -0.326, "energy_above_hull_meV_per_atom": 24, "cohesive_energy_eV_per_atom": 3.39, "band_gap_eV": 0.0, "states_at_fermi_level_per_eV_per_atom": 0.32, "unenhanced_sommerfeld_coefficient_mJ_per_K2_per_mol_of_atoms": 0.75, "density_g_per_cm3": 5.83, "volume_Å3_per_atom": 18.89, "magnetic_order": "none", "formation_energy_with_spin_orbit_eV_per_atom": -0.309, "band_gap_with_spin_orbit_eV": 0.0, "states_at_fermi_level_with_spin_orbit_per_eV_per_atom": 0.33, "dimensions_of_bonding": 3, "is_polar": false, "nearest_neighbours_Å": {"Mg–Ir": 2.68}, "neighbours": {"Mg1": "3 Ir (1 at 2.68, 1 at 2.71 and 1 at 2.82 Å) and 10 Mg at 3.06 to 3.44 Å", "Mg2": "3 Ir (1 at 2.69, 1 at 2.70 and 1 at 2.71 Å) and 9 Mg at 2.91 to 3.44 Å", "Ir": "9 Mg at 2.68 to 2.82 Å"}, "lowest_mixture_of_other_formulas": [{"formula": "Mg5Ir2", "space_group": "P6_3/mmc", "share_of_atoms": 0.759, "formation_energy_eV_per_atom": -0.35, "structure_is_by_analogy": true}, {"formula": "Mg44Ir7", "space_group": "F-43m", "share_of_atoms": 0.241, "formation_energy_eV_per_atom": -0.228, "structure_is_from": "the Materials Project"}], "energy_above_that_mixture_meV_per_atom": -5, "lower_form_from_a_second_start": {"space_group": "P6_3/mmc", "cell": {"a": 4.55, "c": 8.21}, "sites": [["Mg", "2b", 0, 0, 0.25], ["Mg", "4f", "1/3", "2/3", 0.578], ["Ir", "2c", "1/3", "2/3", 0.25]]}}, "measured": ["Measured on Mg3Ir (P63/mmc): volume 18.43 Å³/atom (diffraction)."], "notes_on_the_results": {"notes": ["Started from a learned potential's guess instead, DFT relaxes the crystal into another form, with space group P6_3/mmc and 18.40 Å³ per atom, which is 9 meV per atom lower.", "Neighbours in that form: Mg1 has 3 Ir at 2.63 Å and 6 Mg at 2.98 Å. Mg2 has 4 Ir (1 at 2.69 and 3 at 2.98 Å) and 7 Mg (1 at 2.82, 3 at 2.92 and 3 at 2.98 Å). Ir has 11 Mg (3 at 2.63, 2 at 2.69 and 6 at 2.98 Å).", "The other values and the later notes are of the crystal, and not of that form.", "The crystal lies 24 meV per atom above another structure of this formula, one from the Materials Project in space group P6_3cm. That structure has a formation energy of −0.350 eV per atom and 18.3 Å³ per atom, and is listed with 24 atoms in its primitive cell. On its own mesh of k-points, that structure's gap is zero in r²SCAN. The Materials Project or the COD lists a sample in that space group.", "No lower state came from starting with parallel or opposed spins."]}, "run_times": {"relaxation_and_ground_state": ["The learned potential PET-MAD, first guess at the structure, which DFT may not use (16 atoms): 11 s on 4 vCPUs (AMD EPYC).", "Our DFT code, r²SCAN single point, 6 runs (16 atoms): from 14 s (108 k-points, light settings) to 22 s (45 k-points, spin-polarised) on 4 vCPUs (Intel Xeon), summing to 1.8 min.", "Our DFT code, r²SCAN single point, 16 runs: from 7 s (16 atoms, 108 k-points, spin-polarised, light settings) to 40 s (32 atoms, 64 k-points, spin-polarised, light settings) on 16 vCPUs (Intel Xeon), summing to 5.0 min.", "Our DFT code, r²SCAN relaxation, 6 runs (16 atoms): from 7 s (128 k-points, 5 steps) to 19 s (300 k-points, 4 steps) on 16 vCPUs, summing to 83 s.", "Our DFT code, r²SCAN single point with band energies (16 atoms, 144 k-points, bands at 162 k-points): 17 s on 16 vCPUs (Intel Xeon).", "Our DFT code, r²SCAN single point with density of states (16 atoms, 64 k-points, 512-point k-mesh for the density of states): 13 s on 16 vCPUs (Intel Xeon).", "Our DFT code, r²SCAN+SOC single point with density of states (16 atoms, 64 k-points, 512-point k-mesh for the density of states): 46 s on 16 vCPUs (Intel Xeon).", "Together these used 2.2 vCPU-hours."]}}